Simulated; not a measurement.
{"material": "amorphous W₇₈Ca₂₂", "family": "amorphous metals", "design": {"base": "W", "second": "Ca", "second_percent": 22, "third": null, "third_percent": 0, "fourth": null, "fourth_percent": 0}, "nominal_atomic_percent": {"Ca": 22.0, "W": 78.0}, "method": "One cell of this glass, which learned potentials quenched from the melt and DFT then relaxed. One cell's values scatter about the glass's. So fast a quench leaves more disorder than a real glass has, and the composition may really crystallise or unmix. VASP then calculated the cells in r²SCAN at one k-point, without spin. A cell counts as relaxed if no force is over 0.15 eV/Å. For the moduli, our DFT code relaxed the atoms of this cell further, to a tolerance of 0.01 eV/Å, in r²SCAN at one k-point, at VASP's volume and with spin treated as in VASP. No atom moved by more than 0.04 Å. Our DFT code then relaxed the atoms again under each of six strains, at ±1%. A cell gives no moduli if an atom then moves by over 0.15 Å. One k-point is coarse for a metal, so a finer mesh could move the moduli either way. The moduli are Voigt's averages, an upper bound. Neighbours are counted within the mean of their solid-angle shells, and their means are over the atoms. The mean bond length averages each kind of bond's median. The formation energy is from the elements' crystals and molecules, whose runs had their own cutoff and k-meshes, with no correction.", "check_against_measurements": {"summary": "Against measurements on amorphous metals, this method's mean error, and its root-mean-square error in a change, were: density 3% high and 9% (31 cases); Young's modulus 9% low and 17% (58 cases, and 2 with no value). Over amorphous materials of all sorts, they were 1% high and 2% for 50 bond lengths, and 1% high and 13% for 53 coordination numbers. No formation energy or thermal conductivity was compared. Magnetisations were compared almost only for alloys rich in Fe, Co and Ni. The spins start parallel, so a dilute alloy can keep a moment here and really be no ferromagnet, as Co₄₅Y₅₅ did, with 0.12 T. Moduli for which DFT relaxed the atoms under strain, as here, weren't compared with measurements. In those that were, a learned potential proposed how the atoms shift, which relaxes them less fully, and so gives stiffer values. So this record's method is probably further below measured moduli, on average, than that comparison shows.", "properties": {"density": {"bar": "missed, with an error in a change of 9%, against a bar of 5.5% and 80% for predicting no change", "least_change_taken_as_resolved": "10%"}, "Young's modulus": {"bar": "unchecked", "least_change_taken_as_resolved": "22%"}}}, "caution": "Some of these results are doubtful; see the notes after them.", "atoms_in_the_cell": {"Ca": 22, "W": 78}, "density_g_per_cm3": 12.175, "youngs_modulus_gpa": 68.246, "mean_coordination": 12.22, "mean_bond_length_angstrom": 3.043, "formation_energy_ev_per_atom": 0.609, "bulk_modulus_gpa": 87.029, "shear_modulus_gpa": 24.92, "failures": [], "structure_from_the_learned_potential": {"cubic_cell_side_angstrom": 12.881, "positions_angstrom": {"Ca": [[8.298, 7.216, 5.263], [6.611, 9.322, 2.782], [4.21, 7.701, 9.2], [4.749, 11.799, 5.076], [11.568, 5.277, 4.895], [1.486, 1.741, 1.843], [1.884, 11.429, 2.616], [3.854, 7.014, 1.859], [0.963, 7.049, 11.226], [1.68, 8.451, 4.41], [1.861, 10.506, 7.426], [0.683, 5.049, 2.311], [12.293, 8.115, 8.674], [1.636, 5.791, 6.891], [3.714, 3.822, 4.59], [6.931, 5.15, 2.671], [5.002, 7.477, 5.892], [11.483, 8.667, 5.578], [5.048, 11.129, 0.53], [10.134, 7.936, 2.275], [0.343, 8.698, 1.059], [5.183, 2.088, 1.631]], "W": [[5.503, 10.953, 8.24], [11.038, 2.125, 6.254], [8.162, 11.401, 9.177], [3.288, 0.599, 11.449], [6.927, 5.933, 8.161], [12.588, 4.27, 10.109], [2.478, 0.69, 5.864], [11.122, 11.797, 6.047], [8.274, 8.919, 12.82], [11.249, 5.337, 7.825], [6.348, 9.712, 10.761], [11.518, 2.562, 3.563], [6.086, 4.89, 12.589], [3.679, 8.662, 12.032], [0.697, 2.619, 5.281], [8.888, 1.734, 2.377], [9.767, 0.274, 7.905], [1.603, 1.912, 9.933], [9.943, 0.657, 12.817], [11.667, 1.385, 9.424], [6.547, 4.23, 5.88], [7.256, 0.505, 0.357], [0.485, 0.483, 7.458], [9.858, 4.589, 1.924], [8.72, 6.004, 12.801], [7.077, 10.007, 6.164], [11.537, 5.459, 12.771], [10.29, 5.967, 10.198], [4.578, 4.602, 7.642], [8.263, 2.079, 6.651], [9.917, 3.245, 8.863], [9.117, 10.593, 4.426], [7.173, 12.656, 3.141], [8.09, 4.32, 10.643], [4.38, 2.244, 9.396], [6.542, 0.597, 8.489], [7.671, 12.425, 6.241], [0.054, 3.267, 7.77], [2.491, 4.448, 9.722], [10.507, 3.293, 11.502], [10.675, 12.217, 10.763], [9.457, 10.041, 7.282], [10.568, 10.458, 0.176], [8.95, 11.535, 1.877], [8.957, 4.672, 6.808], [8.562, 1.255, 10.493], [10.686, 7.884, 11.924], [5.175, 1.863, 6.624], [5.957, 7.615, 12.438], [12.796, 11.888, 0.102], [3.787, 10.859, 10.268], [11.483, 0.229, 2.059], [9.517, 9.424, 10.219], [3.488, 3.256, 11.961], [9.725, 0.483, 4.533], [11.408, 2.855, 1.006], [12.768, 0.231, 4.575], [0.886, 12.235, 10.054], [11.569, 11.202, 8.639], [7.718, 7.101, 10.56], [7.259, 8.639, 8.415], [11.434, 10.936, 3.341], [6.103, 2.312, 11.389], [3.592, 5.866, 11.929], [6.827, 1.945, 4.497], [2.634, 2.704, 7.409], [12.26, 9.957, 11.053], [6.908, 3.267, 8.598], [8.186, 11.42, 11.891], [9.435, 7.237, 8.035], [5.321, 4.877, 10.202], [8.289, 3.091, 0.19], [1.894, 10.635, 11.933], [3.407, 12.874, 8.422], [0.855, 3.936, 12.283], [5.797, 12.589, 10.831], [9.083, 3.513, 4.392], [12.658, 1.409, 11.923]]}}, "structure_relaxed_by_dft": {"cubic_cell_side_angstrom": 12.757, "positions_angstrom": {"Ca": [[8.102, 7.083, 5.095], [6.621, 9.154, 2.744], [4.144, 7.525, 9.304], [4.736, 11.569, 4.939], [11.473, 5.222, 4.799], [1.469, 1.958, 1.818], [2.531, 11.693, 2.137], [3.666, 7.284, 2.251], [1.031, 6.986, 11.339], [1.274, 10.153, 4.815], [1.917, 10.057, 7.931], [0.604, 5.228, 2.164], [12.178, 7.853, 8.668], [1.621, 5.809, 6.544], [3.664, 3.709, 4.373], [6.722, 5.019, 2.639], [4.741, 7.56, 5.937], [11.365, 8.426, 5.503], [5.276, 10.982, 0.517], [10.091, 7.935, 2.248], [0.444, 8.883, 1.292], [5.053, 1.9, 1.634]], "W": [[5.355, 10.774, 8.123], [10.993, 2.047, 6.133], [8.061, 11.203, 9.016], [3.207, 0.503, 11.521], [6.712, 5.829, 8.103], [12.384, 4.313, 9.975], [2.494, 0.454, 5.71], [11.134, 11.645, 5.938], [8.225, 8.939, 12.688], [11.083, 5.226, 7.694], [6.309, 9.545, 10.744], [11.378, 2.554, 3.538], [5.944, 4.72, 12.513], [3.731, 8.551, 12.164], [0.716, 2.65, 5.17], [8.787, 1.804, 2.351], [9.679, 0.182, 7.781], [1.615, 1.877, 9.772], [9.858, 0.597, 12.715], [11.659, 1.361, 9.126], [6.41, 4.091, 5.797], [7.318, 0.641, 0.34], [0.54, 0.361, 7.29], [9.787, 4.624, 2.083], [8.493, 6.137, 0.074], [6.983, 9.83, 6.132], [11.178, 5.221, 12.59], [10.098, 5.876, 10.11], [4.433, 4.555, 7.501], [8.194, 2.034, 6.583], [9.78, 3.156, 8.672], [9.004, 10.443, 4.464], [7.066, 12.508, 3.089], [7.985, 4.22, 10.527], [4.288, 2.246, 9.257], [6.427, 0.498, 8.296], [7.605, 12.225, 6.106], [0.101, 3.273, 7.645], [2.424, 4.363, 9.59], [10.497, 2.928, 11.184], [10.685, 12.088, 10.641], [9.359, 9.836, 7.197], [10.589, 10.421, 0.149], [8.918, 11.407, 1.812], [8.748, 4.734, 6.744], [8.449, 1.173, 10.259], [10.603, 7.73, 11.875], [5.061, 1.768, 6.508], [5.948, 7.496, 12.575], [0.092, 11.818, 0.117], [3.856, 10.68, 10.23], [11.483, 0.319, 1.994], [9.46, 9.26, 10.173], [3.35, 3.139, 11.898], [9.668, 0.456, 4.42], [11.268, 2.847, 0.95], [0.065, 0.291, 4.379], [0.945, 12.109, 9.962], [11.513, 10.965, 8.505], [7.578, 6.972, 10.517], [7.127, 8.506, 8.398], [11.17, 10.862, 3.186], [5.98, 2.282, 11.315], [3.596, 5.775, 12.111], [6.784, 1.857, 4.393], [2.612, 2.634, 7.151], [12.189, 9.813, 10.944], [6.764, 3.178, 8.473], [8.114, 11.369, 11.684], [9.281, 7.191, 7.973], [5.157, 4.755, 10.143], [8.366, 3.236, 0.119], [1.999, 10.523, 11.85], [3.338, 12.718, 8.36], [0.823, 3.9, 12.137], [5.682, 12.49, 10.638], [8.95, 3.519, 4.382], [12.634, 1.366, 11.769]]}}, "notes_on_the_results": {"known_limit": "A later test found that the cells of amorphous W₇₈Ca₂₂ have partly unmixed. On average, W is 98% of the atoms in a cell's richer half and 35% in the other, where a random mix would give about 85% and 71%. The means over the cells may therefore depend on their size, and needn't be a uniform film's."}, "run_times": ["tight r²SCAN relaxation in our DFT code, 6 runs (100 atoms): 48 to 87 s each on 16 vCPUs (AMD EPYC).", "r²SCAN relaxations in our DFT code at a strain of each sign, 16 runs (100 atoms): 68 to 186 s each on 16 vCPUs (AMD EPYC, Intel Xeon)."]}